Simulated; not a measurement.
{"formula": "SrSnO3", "space_group": "R-3", "property": "band gap under pressure", "method": {"name": "r²SCAN, from cells of slightly less and more volume with the shape and atoms relaxed, at 0 K", "program": "dft", "known_error": "In our tests of r²SCAN on nine mostly stiff crystals without moments, the gap's dE/d ln V was on average 1.0 eV from the measured one and its dE/dP 7 meV per GPa, though a soft crystal's error per GPa can be many times that."}, "notes": ["The slopes leave out spin–orbit coupling, which can change them.", "The remaining notes are on the crystal's structure and ground state.", "The gap in r²SCAN is typically 20 to 30% too narrow, by our tests."], "values": {"gap_slope_with_pressure_meV_per_GPa": 45.6, "gap_slope_with_log_volume_eV": -5.48, "least_direct_gap_slope_with_log_volume_eV": -6.34, "hydrostatic_bulk_modulus_GPa": 120}, "structure": {"cell": {"a": 5.609, "c": 16.193}, "sites": [["Sr", "6c", 0, 0, 0.1337], ["Sn", "6c", 0, 0, 0.3421], ["O", "18f", 0.0144, 0.402, 0.9272]], "relaxed_in": "r²SCAN", "starting_structure": "a calculated one from the Open Quantum Materials Database"}, "ground_state": {"method": "r²SCAN", "program": "dft", "energy_above_hull_meV_per_atom": 64, "band_gap_eV": 3.53, "band_gap_with_spin_orbit_eV": 3.54, "magnetic_order": "none"}, "notes_on_the_results": {"notes": ["With 2% less and more volume (steps of 0.02 in ln V), and the shape and atoms relaxed, the pressure changes by +2.51 and −2.30 GPa, which is a bulk modulus of 120 GPa. Each 1% of volume changes a by 0.24% and c by 0.52%.", "The r²SCAN gap changes by +109 meV when squeezed and by −110 meV when stretched, so dE/d ln V is −5.48 eV and dE/dP is 45.6 meV per GPa.", "The least direct gap changes by +127 meV when squeezed and by −127 meV when stretched, so its dE/d ln V is −6.34 eV and its dE/dP is 52.7 meV per GPa.", "The remaining notes are on the crystal's structure and ground state.", "The crystal lies 64 meV per atom above another structure of this formula, a measured one (COD 9014162) in space group Pnma."]}, "run_times": {"this_property": ["r²SCAN relaxation in a fixed cell, 5 runs (10 atoms, 320 k-points): from 7 s (3 steps) to 17 s (4 steps) on 16 vCPUs, summing to 52 s.", "r²SCAN single point with band energies, 3 runs (10 atoms, 4×4×4 k-mesh): from 14 s to 15 s (both of those: bands at 46 k-points) on 4 vCPUs (Intel Xeon), summing to 44 s.", "Together these used 17 vCPU-minutes."]}}